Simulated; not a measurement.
{"formula": "Al2GeO5", "space_group": "Pnnm", "property": "dielectric response", "method": {"name": "r²SCAN perturbation theory, at 0 K", "program": "dft", "known_error": "In our tests against measurements, in r²SCAN, electronic permittivities of main-group and closed-shell compounds were typically 4% too high (65 crystals), and static ones under 20 were 4% off (85, mostly measured at room temperature)."}, "notes": ["The indices and the reflectance, at normal incidence, hold well below the gap and above the vibrations, and the polarisability is by Clausius and Mossotti's relation. A single permittivity is a mean over directions, and the single index and the reflectance follow from the mean electronic permittivity. The principal indices are listed lowest first, and the birefringence is their spread.", "Tensors have x along a and y in the plane of a and b, and a Born tensor is that of the atom at its site's listed position, with a row for each direction of the field. An element's sites are numbered in the structure's order.", "The listed frequencies are harmonic, at Γ and transverse, with each degenerate set given once, and a negative one is imaginary. Stability away from Γ wasn't calculated.", "The remaining notes are on the crystal's structure and ground state.", "The gap in r²SCAN is typically 20 to 30% too narrow, by our tests."], "caution": "Some of these results are doubtful; see the notes after them.", "values": {"static_permittivity": 7.27, "electronic_permittivity": 2.85, "ionic_permittivity": 4.42, "refractive_index": 1.69, "principal_refractive_indices": [1.677, 1.691, 1.695], "birefringence": 0.019, "reflectance_below_the_gap": 0.065, "electronic_polarisability_Å3_per_formula_unit": 8.23, "static_permittivity_tensor": [[8.43, 0, 0], [0, 7.5, 0], [0, 0, 5.88]], "electronic_permittivity_tensor": [[2.86, 0, 0], [0, 2.87, 0], [0, 0, 2.81]], "born_charges_e": [{"site": "Al1", "mean": 3.01, "tensor": [[2.95, 0.05, 0], [-0.45, 2.97, 0], [0, 0, 3.11]]}, {"site": "Al2", "mean": 2.93, "tensor": [[2.98, 0.2, 0], [-0.04, 3.11, 0], [0, 0, 2.68]]}, {"site": "Ge", "mean": 3.25, "tensor": [[3.28, -0.35, 0], [-0.47, 3.3, 0], [0, 0, 3.19]]}, {"site": "O1", "mean": -1.86, "tensor": [[-1.61, -0.2, 0], [-0.12, -2.14, 0], [0, 0, -1.84]]}, {"site": "O2", "mean": -1.83, "tensor": [[-2.14, -0.14, 0], [-0.11, -2.29, 0], [0, 0, -1.07]]}, {"site": "O3", "mean": -1.87, "tensor": [[-1.9, 0.79, 0], [0.4, -1.78, 0], [0, 0, -1.92]]}, {"site": "O4", "mean": -1.81, "tensor": [[-1.78, 0.31, -0.36], [0.36, -1.58, -0.42], [-0.31, -0.35, -2.07]]}], "infrared_active_frequencies_cm-1": [130, 158, 172, 206, 209, 252, 256, 262, 295, 337, 340, 346, 365, 382, 389, 393, 419, 469, 501, 522, 534, 550, 574, 578, 638, 651, 668, 716, 741, 748, 753, 795, 829, 851, 866, 872], "permittivity_that_each_adds": [0.0, 0.0, 0.03, 0.05, 0.03, 0.36, 0.02, 0.16, 0.27, 0.04, 0.03, 0.02, 0.02, 0.16, 0.29, 0.7, 0.47, 0.08, 0.04, 0.01, 0.01, 0.6, 0.01, 0.33, 0.0, 0.1, 0.08, 0.0, 0.0, 0.0, 0.2, 0.19, 0.02, 0.06, 0.0, 0.03], "other_optical_frequencies_cm-1": [-26, 139, 162, 166, 180, 196, 211, 211, 214, 223, 231, 244, 253, 280, 285, 287, 295, 299, 322, 330, 342, 352, 357, 360, 363, 401, 406, 415, 416, 423, 432, 494, 494, 527, 537, 545, 572, 574, 588, 599, 599, 604, 614, 645, 650, 667, 770, 775, 794, 795, 795, 844, 856, 880, 892, 992, 1005], "highest_polar_longitudinal_frequency_cm-1": 937}, "structure": {"cell": {"a": 7.933, "b": 8.048, "c": 5.664}, "sites": [["Al", "4e", 0, 0, 0.2431], ["Al", "4g", 0.1287, 0.3622, 0], ["Ge", "4g", 0.2461, 0.7531, 0], ["O", "4g", 0.0717, 0.1387, 0], ["O", "4g", 0.0973, 0.5969, 0], ["O", "4g", 0.4328, 0.6359, 0], ["O", "8h", 0.2281, 0.8775, 0.2512]], "relaxed_in": "r²SCAN", "starting_structure": "a calculated one from the Alexandria database"}, "ground_state": {"method": "r²SCAN", "program": "dft", "energy_above_hull_meV_per_atom": 22, "magnetic_order": "none"}, "notes_on_the_results": {"notes": ["Of the 4.42 that the ions add to the mean permittivity, 0.70 comes from the vibration at 393 cm⁻¹ (kinetic energy 71% O and 25% Al), 0.60 from that at 550 cm⁻¹ (52% Al and 47% O) and 0.47 from that at 419 cm⁻¹ (71% O and 19% Al).", "The lowest optical vibration's kinetic energy is 82% O and 16% Ge, and the highest one's 93% O.", "The lowest frequency is too near zero to tell whether the crystal would distort, since for such a vibration a real one under 30 cm⁻¹ can't be told from an imaginary one.", "By site, the lowest vibration's kinetic energy is 64% O2, 18% O4 and 16% Ge.", "The structure's symmetry forbids piezoelectricity.", "The remaining notes are on the crystal's structure and ground state.", "The crystal lies 22 meV per atom above another structure of this formula, one built by analogy with a form of Al₂SiO₅, in space group P-1."]}, "run_times": {"this_property": ["r²SCAN DFPT Γ-point phonons, permittivity and Born charges with their ground state (32 atoms, 24 k-points, 96-point k-mesh for the field's response in a reduced basis): 8.5 min on 16 vCPUs (AMD EPYC)."]}}